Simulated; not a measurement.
{"property": "capture of carriers at a defect's level", "host": "4H-SiC", "formula": "SiC", "space_group": "P6_3mc", "defect": "Mg on a site of Si next to Mg on a site of Si", "symbol": "Mg_Si–Mg_Si", "level": "(-2/-3)", "lies_on": "the quasi-cubic site of Si and the quasi-cubic site of Si", "series": ["Capture at the levels of Mg_Si–Mg_Si in 4H-SiC", "Capture at the (-2/-3) level of Mg_Si in 4H-SiC, alone and with a neighbouring defect"], "method": "Every value is calculated by DFT, and not measured, in our plane-wave PAW DFT code. Each is under its method's name: the screened hybrid HSE06; DD-r²SCAN, which is r²SCAN with a share of 1/ε∞ = 0.151 of unscreened exact exchange; the middle-range hybrid HISS; or plain r²SCAN, whose gap is too narrow. The cell has 160 sites, on r²SCAN's lattice, with a shifted 2×2×2 k-mesh and smooth cutoffs centred on 390 eV (HSE06, DD-r²SCAN, HISS and r²SCAN). Each charge's start came from a search of many sites, shapes and spins in r²SCAN and HSE06, on an earlier build. HSE06 relaxed those starts. To find two states that a downhill path joins, one charge's structure is then given the other charge and relaxed. Each method relaxed both states at those spins, and followed each along the line through the minima, with closed shells kept unpolarised. Lower electronic states were searched for at both minima's structures, and not at the other points. The points take a looser SCF tolerance than the default, which moved a test's energy by under 0.2 meV. Where the carrier leaves its orbital on the defect, the difference of the two curves is extended as a straight line. Levels have Kumagai and Oba's correction (Phys. Rev. B 89, 195205), and count from that method's own band edges. The ions beyond the cell are added, as a second vibration that a point charge displaces, to the relaxation energies, Huang–Rhys factors, light, barriers and cross-sections. Cross-sections follow Alkauskas, Yan and Van de Walle (Phys. Rev. B 90, 075202), on each method's anharmonic curves. All take HSE06's electron–phonon coupling with the bands within 26 meV of the edge, uncorrected for the cell's charge, and a point charge's Sommerfeld factor at HSE06's harmonic mean mass. That analysis is by our own code. There is no spin–orbit coupling, dispersion term, vibrational entropy or narrowing of the gap by vibrations.", "lab_check": {"result": "This kind missed most of the marks that were set before it was compared with measurements. Only its levels passed. The figures are HSE06's, mostly for Si, Ge and GaN, and no gate oxide or silicon nitride was checked.", "levels": "Passed in HSE06 and DD-r²SCAN, and missed in the other two. 55 of 57 were found, and missed by 0.13 eV on average (10% of the gap), and by up to 0.67. DD-r²SCAN's missed by 0.13, HISS's by 0.18 and r²SCAN's by 0.28. Differences within a host missed by 0.14 eV, which is 90% of their mean size, though those over 0.2 eV had the right sign in 93% of pairs. The only three in oxides (Ga₂O₃ and ZnO) were all about 0.4 eV too shallow (34 to 71% of their depth). HSE06's gaps of GaN and AlN are 8% too narrow, and the other hybrids' 5 to 16% too wide. Oxides' gaps may be further off.", "relaxation_energies": "Missed. 20 were too large by 0.17 eV on average (53% of the measured mean), as an offset and not a factor, and the other hybrids' were larger still. In GaN about 0.07 eV of that comes from how the measured ones are defined. Changes within a host were good to 28%, and those over 0.1 eV had the right sign in 96% of pairs. Ten phonon energies were 37% too low, largely as they leave out the ions beyond the cell.", "light": "Missed. All 16 energies were too low, by 0.45 eV on average (17%; DD-r²SCAN's missed by 12% and HISS's by 11%) and by up to 1.3 in ZnO, though changes over 0.2 eV within a host all had the right sign. Ten widths in GaN were within 11% on average, but their order was unreliable.", "cross_sections": "Missed badly. 30 of 44 got a value. The 16 that release under three times their relaxation energy were off by a median factor of 10, and by up to 10⁵. The other 14 were off by a median factor of about 6,000, and by up to 10¹⁰ or more, nearly all too low, as were all 7 at attractive centres.", "barriers": "Missed. The cross-sections' own had a value for only 11, which missed by 0.02 eV on average, or as much as their size. Of the 16 classical barriers on the curves, 8 were under 0.1 eV, and the rest were 0.12 to 2.3 eV. So a high barrier or a small cross-section here doesn't show that the real capture is slow."}, "known_error": "A random sample, of 69 levels of 25 defects, was repeated in HSE06 in a cell about twice as large, at one k-point. In gaps over 2 eV the levels moved by 0.3% of the gap on average, the relaxation energies by 1.5% of their mean and the barriers by 5% of theirs. In narrower gaps those were 1.3%, 7% and 27%, the last mostly in a few cases. Cross-sections typically moved under twofold, but at worst by over 10⁵ (in Ge). By the later, fuller set of those repeats, about one in nine distances between the minima, and one in seven Huang–Rhys factors, moved by 10% or more. Searching 26 crossings in all coordinates changed their barriers by about 20% of their mean, and lowered 5 by over 0.1 eV. In a small cell, VASP's HSE06 repeated 172 sums of the two relaxation energies to 0.3% of their mean in the wider gaps, and to 0.5% in the narrower. In one more it ended in another electronic state, and was 55% higher. A barrier that rests on an extended curve is rough. Searching 61 defects again, with three times the random moves, found a lower state at 7 of their 183 stable charges (4%).", "definitions": "Q is the mass-weighted distance along the straight line from the higher charge's minimum (x = 0) to the lower's (x = 1). A charge's relaxation energy is its energy at the other's structure above its own minimum. Its phonon energy is from the cell's curvature along Q about that minimum, and its Huang–Rhys factor counts the phonons in its relaxation. A barrier on the curves is the least classical energy at which the two states meet, with the carrier at its band's edge. Tunnelling or a crossing off the line can make a real activation energy far lower, and a repulsive centre's field adds to it. Marcus's is (released − λ)²/4λ, for the mean relaxation energy λ, where the two are within twofold. A capture is inverted if it releases more than the final charge's relaxation energy. Light's energies are vertical ones, between the level and that band's edge. They're given where they lie in the gap and both charges keep the carrier on the defect, and don't show that it glows. A width is at half height, for a Gaussian. It takes one vibration along the line for all those in the cell, and so is narrower than they would give wherever soft and stiff ones both take part. A cross-section is for direct capture by many phonons alone, into one final structure, and is the coefficient over √(3kT/m), with the density-of-states mass. It leaves out capture through excited or hydrogen-like states, other vibrations, Auger capture and light, so a real one can be far larger. The carrier is taken to be in its band, though many oxides trap holes by themselves. A host's atom between the sites, with an empty site beside it, has sometimes just swung aside by about 1 Å, with its bonds whole. A small v is a vacancy.", "notes_with_values_in_HSE06_unless_they_name_another_method": ["Some of these results are doubtful; see the notes after them."], "band_gap_eV": {"HSE06": 3.14, "DD-r²SCAN": 3.5, "HISS": 3.68, "r²SCAN": 2.61}, "level_above_valence_band_eV": {"HSE06": 1.43, "DD-r²SCAN": 1.58, "HISS": 1.68, "r²SCAN": 1.21}, "distance_between_the_minima_u½Å": {"HSE06": 0.73, "DD-r²SCAN": 0.76, "HISS": 0.84, "r²SCAN": 0.45}, "longest_move_of_an_atom_Å": {"HSE06": 0.06, "DD-r²SCAN": 0.07, "HISS": 0.07, "r²SCAN": 0.03}, "part_of_each_relaxation_energy_from_ions_beyond_the_cell_eV": 0.09, "states": [{"charge": -2, "net_spin_μB": 2, "structure_in_HSE06": "One Mg lies on a 4-fold site of Si, with 4 C at 2.07 to 2.10 Å. One Mg lies on a 4-fold site of Si, with 4 C at 2.06 to 2.16 Å. Those two atoms are 3.06 Å apart.", "relaxation_energy_eV": {"HSE06": 0.24, "DD-r²SCAN": 0.27, "HISS": 0.43, "r²SCAN": 0.15}, "phonon_energy_meV": {"HSE06": 57, "DD-r²SCAN": 60, "HISS": 65, "r²SCAN": 52}, "Huang_Rhys_factor": {"HSE06": 3.4, "DD-r²SCAN": 3.7, "HISS": 6.0, "r²SCAN": 1.9}}, {"charge": -3, "net_spin_μB": 1, "structure_in_HSE06": "One Mg lies on a 4-fold site of Si, with 4 C at 2.07 to 2.11 Å. One Mg lies on a 4-fold site of Si, with 4 C at 2.07 to 2.10 Å. Those two atoms are 3.04 Å apart.", "relaxation_energy_eV": {"HSE06": 0.37, "DD-r²SCAN": 0.4, "HISS": 0.5, "r²SCAN": 0.17}, "phonon_energy_meV": {"HSE06": 67, "DD-r²SCAN": 69, "HISS": 71, "r²SCAN": 58}, "Huang_Rhys_factor": {"HSE06": 4.9, "DD-r²SCAN": 5.3, "HISS": 6.5, "r²SCAN": 2.2}}], "electron_capture": {"reaction": "Mg_Si–Mg_Si(-2) + e⁻ → Mg_Si–Mg_Si(-3)", "centre": "repulsive", "energy_released_eV": {"HSE06": 1.71, "DD-r²SCAN": 1.92, "HISS": 2.0, "r²SCAN": 1.4}, "barrier_rests_on_an_extended_curve_in": "HSE06, DD-r²SCAN and HISS", "Marcus's_barrier_eV": {"HSE06": 1.63, "DD-r²SCAN": 1.88, "HISS": 1.28, "r²SCAN": 2.38}, "emitted_light_eV": {"HSE06": 1.35, "DD-r²SCAN": 1.52, "HISS": 1.5, "r²SCAN": 1.23}, "its_width_at_0_K_eV": {"HSE06": 0.42, "DD-r²SCAN": 0.43, "HISS": 0.47, "r²SCAN": 0.3}, "absorbed_light_that_frees_the_carrier_eV": {"HSE06": 1.95, "DD-r²SCAN": 2.19, "HISS": 2.43, "r²SCAN": 1.55}, "doubts_on_the_cross_section": "In HSE06 the capture releases over three times its relaxation energy, where one vibration gives far too little, and other routes usually take over.", "direct_multiphonon_cross_section_at_300_K_cm²": {"HSE06": "under 1e-24", "DD-r²SCAN": "under 1e-24", "HISS": "under 1e-24", "r²SCAN": "under 1e-24"}, "in_HSE06": {"coupling_eV_per_u½Å": 0.0098, "coupling_taken_at": "Mg_Si–Mg_Si(-3)", "Sommerfeld_factor_at_300_K": 0.00034}}, "hole_capture": {"reaction": "Mg_Si–Mg_Si(-3) + h⁺ → Mg_Si–Mg_Si(-2)", "centre": "attractive", "energy_released_eV": {"HSE06": 1.43, "DD-r²SCAN": 1.58, "HISS": 1.68, "r²SCAN": 1.21}, "barrier_rests_on_an_extended_curve_in": "HISS and r²SCAN", "barrier_on_the_curves_eV": {"HSE06": "not found, as too few points count", "DD-r²SCAN": "not found, as too few points count", "r²SCAN": "over 2.5"}, "Marcus's_barrier_eV": {"HSE06": 1.03, "DD-r²SCAN": 1.15, "HISS": 0.81, "r²SCAN": 1.7}, "emitted_light_eV": {"HSE06": 1.19, "DD-r²SCAN": 1.31, "HISS": 1.25, "r²SCAN": 1.06}, "its_width_at_0_K_eV": {"HSE06": 0.27, "DD-r²SCAN": 0.27, "HISS": 0.39, "r²SCAN": 0.27}, "absorbed_light_that_frees_the_carrier_eV": {"HSE06": 1.79, "DD-r²SCAN": 1.98, "HISS": 2.18, "r²SCAN": 1.38}, "doubts_on_the_cross_section": "An attractive centre often captures much faster through its hydrogen-like states.", "direct_multiphonon_cross_section_at_300_K_cm²": {"HISS": 2.4e-18, "r²SCAN": 2.4e-19}, "in_HSE06": {"coupling_eV_per_u½Å": 0.099, "coupling_taken_at": "Mg_Si–Mg_Si(-2)", "Sommerfeld_factor_at_300_K": 40.0}}, "agreement_between_methods": {"the_level_lies": {"in the gap's lower half": "HSE06, DD-r²SCAN, HISS and r²SCAN"}, "the_lower_barrier_on_the_curves_is": {"the electron's": "HISS and r²SCAN"}, "the_electron's_capture_is": {"inverted": "HSE06, DD-r²SCAN, HISS and r²SCAN"}, "the_hole's_capture_is": {"inverted": "HSE06, DD-r²SCAN, HISS and r²SCAN"}, "range_of_λ_among_the_hybrids_as_percent_of_its_mean": 43}, "atoms_in_HSE06": {"orbital_that_takes_the_carrier": "By Löwdin's projections at x = 0.5 and one k-point, which can make like atoms differ, it has 42% on C7 (mostly p), 8% on C9 (mostly p), 6% on C5 (mostly p) and 6% on C2 (mostly p), and 5% on the half of the atoms that is furthest from the defect.", "bonds_and_near_distances_that_change_most_Å_from_-2_to_-3": ["C7–Mg2 2.159 → 2.066", "Si3–C7 1.861 → 1.814", "Si2–C7 1.850 → 1.806", "C7–Si1 1.862 → 1.820", "Si1–C8 1.894 → 1.921", "C9–Si4 1.883 → 1.858"], "columns": "atom | place at x = 0, in Å from the defect's middle | move to x = 1, in Å | moments at x = 0 and 1, in μB | Bader charges likewise", "nearest_atoms": ["Mg1 | 0.76 1.33 0.00 | -0.02 -0.02 -0.01 | 0.05 0.04 | 1.63 1.63", "Mg2 | -0.76 -1.33 0.00 | -0.03 0.02 -0.02 | 0.10 0.04 | 1.62 1.63", "C1 | -0.75 -1.35 2.06 | 0.01 -0.01 0.00 | 0.02 0.00 | -2.89 -2.90", "C2 | 0.97 -0.57 -0.82 | 0.01 -0.01 0.01 | 0.53 0.49 | -2.38 -2.41", "C3 | -0.92 2.29 -0.73 | -0.01 -0.01 0.00 | 0.01 0.00 | -2.90 -2.90", "C5 | -0.74 -3.30 -0.72 | 0.01 0.00 0.00 | 0.10 0.06 | -2.82 -2.86", "C6 | 2.50 2.26 -0.72 | -0.01 -0.01 0.00 | 0.07 0.06 | -2.84 -2.85", "C7 | -2.52 -0.34 -0.75 | 0.05 -0.03 0.02 | 0.41 0.00 | -2.48 -2.91", "Si1 | -2.30 1.36 -0.03 | -0.03 -0.04 -0.04 | 0.04 0.00 | 2.88 2.89", "Si2 | -3.86 -1.38 -0.02 | 0.03 0.04 -0.03 | 0.04 0.00 | 2.86 2.87", "Si3 | -2.30 -0.46 -2.60 | 0.00 0.01 0.06 | 0.04 0.00 | 2.85 2.86", "C8 | -2.28 1.30 1.87 | 0.00 0.00 -0.01 | 0.00 0.00 | -2.87 -2.86", "C9 | -3.88 2.20 -0.65 | -0.01 0.02 0.01 | 0.06 0.00 | -2.82 -2.88", "Si4 | -3.81 3.98 -0.03 | -0.01 0.00 0.00 | 0.01 0.00 | 2.86 2.87"]}, "curves_in_HSE06": {"columns": "x | Q in u½Å | the cell's energy in eV above its own minimum, of Mg_Si–Mg_Si(-2) | of Mg_Si–Mg_Si(-3). Brackets mark a point that the curve leaves out, as one charge's electrons are changing their state there or before it, and a dash one that wasn't obtained.", "points": ["-3.40 | -2.48 | 2.588 | –", "-2.49 | -1.81 | 1.395 | (2.569)", "-1.64 | -1.19 | 0.604 | 1.833", "-0.84 | -0.61 | 0.156 | 0.918", "0.00 | 0.00 | 0.000 | 0.279", "0.25 | 0.18 | 0.013 | 0.158", "0.50 | 0.36 | 0.048 | 0.071", "0.75 | 0.55 | 0.099 | 0.018", "1.00 | 0.73 | 0.152 | 0.000", "1.70 | 1.24 | (0.359) | 0.145", "2.42 | 1.76 | (0.828) | 0.608", "3.14 | 2.29 | – | 1.409", "3.88 | 2.82 | – | 2.610"]}, "host_crystal": {"primitive_cell_Å": ["3.0779 0.0000 0.0000", "-1.5390 2.6655 0.0000", "0.0000 0.0000 10.0772"], "supercell_matrix": [[0, 4, 0], [2, -1, -1], [-5, -2, 0]], "nearest_image_Å": 12.3, "means_over_directions_in_r²SCAN": {"optical_permittivity": 6.64, "static_permittivity": 10.0, "mean_longitudinal_optical_phonon_meV": 121}, "masses_of_one_band_and_valley_in_HSE06": {"electron": {"density_of_states": 0.35, "harmonic_mean": 0.34}, "hole": {"density_of_states": 1.6, "harmonic_mean": 0.68}}}, "notes_on_the_results": {"notes_with_values_in_HSE06_unless_they_name_another_method": ["In the search for starts Mg_Si–Mg_Si(-2) had another spin within 0.1 eV, so its spin is undecided.", "In the search for starts this pair at -2 and -3 lay above its separated parts at every Fermi level, so there it isn't bound, and would last only while they can't move."]}, "run_times": ["HSE06 relaxation and search for lower electronic states in our DFT code, 3 runs (160 atoms): 23 to 41 s each on one H100.", "HSE06 in our DFT code: both charges' relaxations, the points of both curves, and the searches for lower electronic states (160 atoms): 215 s on one H100.", "HSE06 relaxation of the perfect supercell, and band edges in the primitive cell, in our DFT code (160 atoms): 12 s on one H200.", "HSE06 electron–phonon couplings with the band edges in our DFT code (160 atoms): 132 s on one H100.", "DD-r²SCAN in our DFT code: both charges' relaxations, the points of both curves, and the searches for lower electronic states (160 atoms): 244 s on one H100.", "DD-r²SCAN relaxation of the perfect supercell, and band edges in the primitive cell, in our DFT code (160 atoms): 15 s on one H100.", "HISS in our DFT code: both charges' relaxations, the points of both curves, and the searches for lower electronic states (160 atoms): 267 s on one H100.", "HISS relaxation of the perfect supercell, and band edges in the primitive cell, in our DFT code (160 atoms): 33 s on one H200.", "r²SCAN in our DFT code: both charges' relaxations, the points of both curves, and the searches for lower electronic states (160 atoms): 1,199 s on 32 vCPUs (AMD EPYC 9755).", "r²SCAN relaxation of the perfect supercell, and band edges in the primitive cell, in our DFT code (160 atoms): 17 s on 32 vCPUs (AMD EPYC)."]}